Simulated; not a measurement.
{"formula": "Hf2InSb3", "space_group": "P-4m2", "property": "electric field gradients and quadrupole couplings", "method": {"name": "r²SCAN", "program": "dft", "known_error": "In our tests on 74 crystals, 83 quadrupole couplings of various elements lay typically 10% from the measured ones, and within 25% four times in five, though small ones can be far off."}, "notes": ["The gradients are for atoms at rest. Vzz is the tensor's principal value of largest size. A coupling is the size of eQVzz/h, for the isotope's tabulated quadrupole moment Q (Stone, IAEA, INDC(NDS)-0833, 2021). A site's number counts its element's sites in the structure's order.", "Spin–orbit coupling is left out, which can move the gradients at and beside Hf, In and Sb. In our tests it moved some heavy elements' by next to nothing, and Bi's in Bi₂Se₃ by over half."], "caution": "Some of these results are doubtful; see the notes after them.", "values": {"sites": {"Hf": {"Vzz_1e21_V_per_m2": 4.9, "asymmetry": 0.78, "isotope": "177Hf", "quadrupole_coupling_size_MHz": 399, "highest_NQR_line_MHz": 80.0}, "In": {"Vzz_1e21_V_per_m2": -16.6, "asymmetry": 0.0, "isotope": "115In", "quadrupole_coupling_size_MHz": 310, "highest_NQR_line_MHz": 51.6}, "Sb1": {"Vzz_1e21_V_per_m2": -16.6, "asymmetry": 0.0, "Vzz_axis": "along c", "isotope": "121Sb", "quadrupole_coupling_size_MHz": 218, "highest_NQR_line_MHz": 65.4}, "Sb2": {"Vzz_1e21_V_per_m2": -2.97, "asymmetry": 0.83, "Vzz_axis": "at right angles to c", "isotope": "121Sb", "quadrupole_coupling_size_MHz": 39.0, "highest_NQR_line_MHz": 10.6}}}, "structure": {"cell": {"a": 4.023, "c": 8.733}, "sites": [["Hf", "2g", 0, 0.5, 0.269], ["In", "1a", 0, 0, 0], ["Sb", "1b", 0.5, 0.5, 0], ["Sb", "2g", 0, 0.5, 0.6163]], "relaxed_in": "r²SCAN", "starting_structure": "a calculated one from the Alexandria database"}, "ground_state": {"method": "r²SCAN", "program": "dft", "energy_above_hull_meV_per_atom": 81, "magnetic_order": "none"}, "notes_on_the_results": {"notes": ["By Löwdin's projections, Sb1's p orbital along the axis of Vzz holds 1.30 electrons, and the two across it 1.07 each on average; Sb2's p orbital along the axis of Vzz holds 1.20 electrons, and the two across it 1.16 each on average. These counts move charge from anions to cations, so they compare only between sites with like neighbours, and to about 0.03 electron. In our tests such counts followed large changes of a gradient, but not always those of about 10%.", "At Hf and In, a coarser mesh of k-points may change the gradient by up to a quarter, or by 0.04 × 10²¹ V/m² where it is small.", "Where the asymmetry is near 1, Vzz's sign and axis say little."]}, "run_times": {"this_property": ["r²SCAN single point with electric field gradients (6 atoms, 2,800 k-points): 25 s on 16 vCPUs (Intel Xeon).", "r²SCAN single point with electric field gradients (6 atoms, 1,210 k-points): 43 s on 4 vCPUs (Intel Xeon).", "r²SCAN single point (6 atoms, 576 k-points): 45 s on 4 vCPUs (Intel Xeon).", "Together these used 13 vCPU-minutes."]}}